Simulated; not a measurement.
{"formula": "K2TeO3", "space_group": "P-3", "property": "electric field gradients and quadrupole couplings", "method": {"name": "r²SCAN", "program": "dft", "known_error": "In our tests on 74 crystals, 83 quadrupole couplings of various elements lay typically 10% from the measured ones, and within 25% four times in five, though small ones can be far off."}, "notes": ["The gradients are for atoms at rest. Vzz is the tensor's principal value of largest size. A coupling is the size of eQVzz/h, for the isotope's tabulated quadrupole moment Q (Stone, IAEA, INDC(NDS)-0833, 2021). A site's number counts its element's sites in the structure's order.", "Spin–orbit coupling is left out, which can move the gradients at and beside Te. In our tests it moved some heavy elements' by next to nothing, and Bi's in Bi₂Se₃ by over half.", "The remaining notes are on the crystal's structure and ground state.", "The gap in r²SCAN is typically 20 to 30% too narrow, by our tests."], "structure": {"cell": {"a": 6.293, "c": 7.045}, "sites": [["K", "1a", 0, 0, 0], ["K", "1b", 0, 0, 0.5], ["K", "2d", "1/3", "2/3", 0.1211], ["Te", "2d", "1/3", "2/3", 0.6419], ["O", "6g", 0.1058, 0.3792, 0.7635]], "relaxed_in": "r²SCAN", "starting_structure": "a measured one from the Crystallography Open Database"}, "values": {"sites": {"K1": {"Vzz_1e21_V_per_m2": -0.72, "asymmetry": 0.0, "Vzz_axis": "along c", "isotope": "39K", "quadrupole_coupling_size_MHz": 1.05, "highest_NQR_line_MHz": 0.526}, "K2": {"Vzz_1e21_V_per_m2": -1.46, "asymmetry": 0.0, "Vzz_axis": "along c", "isotope": "39K", "quadrupole_coupling_size_MHz": 2.13, "highest_NQR_line_MHz": 1.06}, "K3": {"Vzz_1e21_V_per_m2": 0.66, "asymmetry": 0.0, "Vzz_axis": "along c", "isotope": "39K", "quadrupole_coupling_size_MHz": 0.958, "highest_NQR_line_MHz": 0.479}, "Te": {"Vzz_1e21_V_per_m2": -39.8, "asymmetry": 0.0}, "O": {"Vzz_1e21_V_per_m2": 10.4, "asymmetry": 0.06, "isotope": "17O", "quadrupole_coupling_size_MHz": 6.44, "highest_NQR_line_MHz": 1.93}}}, "ground_state": {"method": "r²SCAN", "program": "dft", "energy_above_hull_meV_per_atom": 0, "magnetic_order": "none"}, "run_times": {"this_property": ["r²SCAN single point with electric field gradients (12 atoms, 180 k-points): 11 s on 4 vCPUs (AMD EPYC)."]}}